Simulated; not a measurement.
{"formula": "Cs2NaAsO4", "space_group": "P2_1/m", "property": "Seebeck coefficient against doping and temperature", "of": {"carriers": "electrons"}, "method": {"name": "Boltzmann equation at a constant relaxation time, on HSE06's bands with spin–orbit coupling, as our own script fitted them to its levels and r²SCAN's", "program": "The DFT code and BoltzTraP2 26.3.1", "known_error": "In our only tests with gaps over 1 eV in r²SCAN, on three oxides and TiCoSb, whose gaps reach 2.2 eV, it fell short of all 14 measured coefficients, typically by a third."}, "notes": ["BoltzTraP2 interpolated the bands from 133 k-points that symmetry leaves distinct, and misses further points near the edges by about 2 meV.", "Each mass is that of one parabolic band with as many electrons and the same conductivity or Seebeck coefficient.", "The values without an axis are for grains of all orientations side by side. In so low a symmetry the axes are the conductivity's principal ones, which are found anew at each doping and temperature.", "While one sign of carrier conducts, the coefficient depends on how the relaxation time changes with energy, and not on its length. The second set of values has scattering in proportion to the density of states, which in doped crystals missed measurements by more, nearly always falling short, and sometimes had the wrong sign.", "The highest power factor is sought among the dopings of 10¹⁷ to 10²¹ per cm³ that give the coefficient the carriers' own sign, and leave the Fermi level within 0.5 eV of the gap.", "Doping only moves the Fermi level in the static crystal's bands, which is crude at 10²¹ per cm³. Phonon drag and polarons are left out, and whether the crystal can be so doped or so heated isn't calculated.", "The remaining notes are on the crystal's structure and ground state.", "The gap in r²SCAN is typically 20 to 30% too narrow, by our tests."], "caution": "Some of these results are doubtful; see the notes after them.", "values": {"net_doping_per_cm3": [1e+18, 1e+19, 1e+20, 1e+21], "seebeck_coefficient_microvolt_per_K": {"300 K": [-373, -186, -57, null], "600 K": [-466, -272, -105, null], "900 K": [-519, -323, -144, null]}, "seebeck_coefficient_with_scattering_by_density_of_states_microvolt_per_K": {"300 K": [-322, -142, -36, null], "600 K": [-415, -224, -72, null], "900 K": [-468, -274, -103, null]}, "seebeck_coefficient_by_axis_microvolt_per_K": {"best conducting": {"300 K": [-373, -186, -57, null], "600 K": [-466, -272, -106, null], "900 K": [-520, -324, -144, null]}, "second": {"300 K": [-373, -186, -56, null], "600 K": [-466, -271, -105, null], "900 K": [-519, -323, -143, null]}, "third": {"300 K": [-372, -186, -56, null], "600 K": [-465, -271, -105, null], "900 K": [-519, -323, -144, null]}}, "conductivity_over_relaxation_time_1e18_per_ohm_m_s": {"300 K": [0.07, 0.69, 6.6, null], "600 K": [0.067, 0.67, 6.5, null], "900 K": [0.066, 0.65, 6.3, null]}, "conductivity_over_relaxation_time_by_axis_1e18_per_ohm_m_s": {"best conducting": {"300 K": [0.074, 0.73, 7.0, null], "600 K": [0.072, 0.72, 6.9, null], "900 K": [0.07, 0.7, 6.8, null]}, "second": {"300 K": [0.068, 0.67, 6.4, null], "600 K": [0.066, 0.65, 6.3, null], "900 K": [0.064, 0.63, 6.1, null]}, "third": {"300 K": [0.068, 0.66, 6.3, null], "600 K": [0.065, 0.64, 6.2, null], "900 K": [0.063, 0.63, 6.1, null]}}, "fermi_level_above_the_conduction_band_bottom_eV": {"300 K": [-0.05, 0.03, 0.19, null], "600 K": [-0.15, -0.02, 0.18, null], "900 K": [-0.27, -0.09, 0.15, null]}, "conductivity_mass_in_electron_masses": {"300 K": [0.4, 0.41, 0.43, null], "600 K": [0.42, 0.42, 0.44, null], "900 K": [0.43, 0.43, 0.45, null]}, "seebeck_mass_in_electron_masses": {"300 K": [0.39, 0.4, 0.41, null], "600 K": [0.4, 0.4, 0.41, null], "900 K": [0.41, 0.41, 0.41, null]}, "highest_power_factor_over_relaxation_time_1e10_W_per_m_K2_s": {"300 K": 2.6, "600 K": 7.4, "900 K": 13}, "doping_at_that_power_factor_per_cm3": {"300 K": 2e+19, "600 K": 6e+19, "900 K": 1e+20}, "seebeck_coefficient_at_that_power_factor_microvolt_per_K": {"300 K": -126, "600 K": -133, "900 K": -139}, "gap_of_these_bands_eV": 5.62}, "structure": {"cell": {"a": 6.052, "b": 6.158, "c": 8.29, "beta": 92.25}, "sites": [["Cs", "2e", 0.1639, 0.25, 0.1878], ["Cs", "2e", 0.7017, 0.25, 0.4934], ["Na", "2e", 0.6389, 0.25, 0.9775], ["As", "2e", 0.2132, 0.25, 0.7613], ["O", "2e", 0.2023, 0.25, 0.5567], ["O", "2e", 0.9526, 0.25, 0.8306], ["O", "4f", 0.3543, 0.0283, 0.8325]], "relaxed_in": "r²SCAN", "starting_structure": "a measured one from the Crystallography Open Database"}, "ground_state": {"method": "r²SCAN", "program": "dft", "energy_above_hull_meV_per_atom": 0, "magnetic_order": "none"}, "notes_on_the_results": {"notes": ["The bands are r²SCAN's, corrected by a fit to HSE06's own levels at 36 k-points. Near the edges the fit misses a point that is left out of it by about 2 meV, on average.", "The bands have a gap of 5.62 eV, against a gap of 4.61 eV in r²SCAN with spin–orbit coupling.", "Within 0.3 eV of their bottom, the conduction bands have minima at Γ (one valley).", "A null Seebeck coefficient at one doping is where the Fermi level would lie over 0.5 eV beyond the gap, which wasn't calculated."]}, "run_times": {"this_property": ["r²SCAN+SOC single point with band energies, 4 runs (16 atoms, 36 k-points): from 15 s (bands at 6 k-points) to 47 s (bands at 84 k-points) on 16 vCPUs, summing to 1.9 min.", "Gaussian-process model of a hybrid's correction to the bands, 3 runs: 1 to 2 s each on 4 vCPUs (AMD EPYC), summing to 4 s.", "HSE06+SOC single point with band energies, 2 runs (16 atoms, 12 k-points, light settings): 80 s (bands at 12 k-points) and 95 s (bands at 18 k-points) on 16 vCPUs (AMD EPYC).", "BoltzTraP2, band interpolation and Boltzmann transport (16 atoms, 16 bands, 133 irreducible k-points): 6 s on 4 vCPUs (AMD EPYC).", "BoltzTraP2, band interpolation and search for valleys (16 atoms, 16 bands, 133 irreducible k-points): 3 s on 4 vCPUs (AMD EPYC).", "Together these used 78 vCPU-minutes."]}}